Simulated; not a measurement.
{"material": "amorphous SiO₂/largely crystalline HfO₂ with an oxide layer of 50% Ga and 50% Ti", "family": "dipole layers between amorphous silica and largely crystalline hafnia", "design": {"dopant": "Ga", "codopant": "Ti", "share": 50}, "added_cations_1e14_per_cm2": {"Ga": 3.63, "Ti": 3.63}, "method": "Learned potentials made this structure. NEP89 quenched the two films, and PET-MAD relaxed them, and then, with every mass set to 25 u, melted the middle of the stack at 5000 K, held it at 3200 K for 4.5 ps, cooled it to 1400 K in 9 ps and then to 100 K, and relaxed it. r²SCAN at 500 eV (PAW, Γ point, dipole correction) then relaxed it for up to 12 steps, towards 0.12 eV/Å. Atoms tagged 0 stayed where the potentials put them, and those tagged 2 moved as one body. The undoped stacks' and crystalline oxides' values were calculated beforehand in the DFT code, with the same PAW files. A threshold shift is the vacuum step of a blank, which is the same stack with a layer of HfO₂, less this stack's.", "check_against_measurements": "This method missed its check: for six elements, differences between mean shifts were 0.32 V off, where 0.25 was allowed and predicting no change gives 0.44. That supports a large change's direction, and not its size. The other quantities are unchecked. No measured shift was compared for Ga. Measured with Ti alone, in other stacks: about +0.25 V for 1 nm of its oxide (Maeng et al., Applied Physics Letters 96, 082905, 2010).", "limits": "There is no silicon channel, gate metal or fixed charge, and the layer was put at the interface by hand. The potentials have no explicit long-range electrostatics. PET-MAD's energies favour large dipoles more than r²SCAN's do, so it probably exaggerates differences between layers. The slab's free faces can set its gap. The melt's height is fixed by an assumed volume for each oxide, which the added thickness mostly repeats.", "note": "This is one small glass. Its step scatters from glass to glass by 0.6 to 1.2 V, depending on the layer, so only the mean of many is a prediction. A state's shares are as the DFT code divides it among the atoms, and another division would give other shares.", "zero_of_the_shifts": "The blank only adds HfO₂ to HfO₂, which should shift nothing, yet its vacuum step lies 0.26 ± 0.05 V from that of the stack with no layer, for an unknown cause. So the zero of these shifts is unsure by about that much, and those from the blank were mostly more negative than the measured ones.", "threshold_shift_of_all_cells_V": {"mean": 0.102, "standard_error": 0.063, "cells": 127, "mean_from_the_stack_with_no_layer": 0.364}, "r2SCAN": {"vacuum_step_hafnia_less_silica_eV": -1.335, "slab_gap_eV": 3.172, "highest_filled_state_shares": {"O": 0.95, "Si": 0.01, "Hf": 0.03, "Ti": 0.01, "Ga": 0.01}, "lowest_empty_state_shares": {"O": 0.21, "Si": 0.01, "Hf": 0.01, "Ti": 0.76, "Ga": 0.0}, "threshold_shift_V": 0.367, "largest_force_left_eV_per_angstrom": 0.047, "dopants": {"Ga": {"effective_coordination_number": 4.08, "oxygen_bond_angstrom": 1.874, "share_of_its_oxygens_on_Si": 0.59, "share_of_its_oxygens_on_Hf": 0.18}, "Ti": {"effective_coordination_number": 4.08, "oxygen_bond_angstrom": 1.856, "share_of_its_oxygens_on_Si": 0.31, "share_of_its_oxygens_on_Hf": 0.5}}, "Si_O_Si_bridges": 41, "oxygens_on_one_Si": 14, "O_O_bonds": 0}, "structure_from_the_learned_potentials": {"cell_angstrom": [10.5, 10.5, 29.0], "elements": "O O O Si O O Si O O Si Si Si O O Si Si O Si O Si O Si Si Si O O Si O Si O O O Si Si O O Si O O Si O O Si O O O O O O O O O O Si O Si Si O O Si O O O O O O O O Si O O O O Hf Hf O O O O O O O O Hf Hf O O Hf O O O Hf O O O O Hf Hf O O O O Hf O Hf O O O Hf O Hf Hf O O O O O Hf Hf Hf O O O Hf Hf O O Hf O Hf O O O Hf O Hf O O O O Hf O Hf O O Ti O O O O O Ti Ti Ti O O O Ga O Ga O O O Ga Ga O", "tags": "0110111100111100010000100000110111010111101111010000110011100111100010102121122122212112121111111122221112222122121112211221221112222211211222111111111111111111111111", "positions_angstrom": [[9.99, 1.163, 5.512], [6.123, 1.528, 11.244], [6.436, 6.58, 12.792], [6.334, 0.602, 7.302], [0.084, 8.597, 9.404], [9.967, 5.145, 11.996], [9.953, 4.427, 10.597], [0.214, 9.924, 11.514], [8.33, 4.993, 8.004], [7.31, 4.896, 9.268], [0.162, 1.773, 9.41], [4.279, 8.559, 10.019], [7.851, 10.051, 11.234], [0.338, 3.05, 10.4], [10.016, 8.405, 7.892], [2.273, 7.023, 7.122], [2.165, 5.665, 6.224], [6.783, 6.56, 14.386], [5.89, 4.426, 8.588], [10.462, 2.546, 6.301], [2.137, 4.033, 8.293], [7.879, 7.685, 6.078], [5.356, 1.729, 12.701], [8.198, 4.75, 6.388], [9.816, 9.944, 7.392], [5.176, 10.099, 6.75], [4.969, 8.501, 6.972], [7.59, 0.715, 6.283], [9.995, 2.173, 13.936], [6.812, 6.136, 10.197], [8.616, 7.689, 7.516], [5.121, 0.272, 13.366], [3.559, 4.212, 11.898], [9.31, 0.316, 11.448], [2.608, 6.528, 8.647], [8.377, 4.086, 10.219], [9.007, 10.452, 6.066], [3.8, 2.558, 12.402], [2.76, 4.616, 10.585], [6.581, 0.133, 10.362], [5.148, 1.789, 16.413], [3.49, 7.952, 6.527], [5.725, 6.22, 11.404], [6.224, 7.967, 14.962], [9.324, 1.085, 10.01], [9.944, 1.243, 15.271], [8.546, 9.016, 5.315], [1.387, 5.619, 16.329], [6.987, 0.029, 8.667], [0.841, 7.789, 7.171], [8.214, 6.169, 5.545], [1.482, 3.083, 5.94], [4.56, 7.28, 10.986], [3.908, 0.702, 16.389], [6.249, 7.796, 6.234], [5.566, 3.624, 7.189], [1.922, 5.208, 9.357], [6.042, 5.304, 15.218], [1.319, 0.613, 9.49], [2.477, 4.132, 6.708], [10.492, 2.224, 7.884], [9.254, 1.305, 12.723], [5.214, 9.781, 10.538], [2.674, 8.995, 10.174], [5.061, 4.751, 11.675], [5.664, 2.043, 7.502], [4.088, 3.887, 6.561], [4.992, 8.235, 8.56], [1.128, 9.62, 10.155], [6.736, 4.058, 6.141], [0.34, 5.45, 9.626], [9.41, 3.754, 5.958], [3.576, 0.323, 21.671], [9.045, 0.332, 19.394], [2.163, 5.58, 22.156], [2.856, 1.086, 15.26], [2.619, 7.307, 18.1], [8.784, 2.081, 23.636], [8.786, 9.077, 23.637], [5.006, 5.55, 19.689], [1.048, 0.33, 21.871], [6.299, 3.831, 21.871], [0.726, 9.081, 23.683], [6.493, 5.554, 18.297], [10.08, 0.329, 23.263], [2.522, 3.761, 18.098], [2.456, 5.574, 20.011], [2.164, 9.08, 22.157], [8.377, 6.373, 14.563], [8.785, 5.581, 23.638], [10.247, 2.014, 19.846], [9.089, 3.781, 19.564], [7.674, 2.052, 19.989], [3.455, 3.839, 15.171], [7.648, 5.582, 20.044], [3.477, 6.882, 15.018], [3.899, 7.288, 19.618], [6.532, 2.209, 18.13], [8.827, 7.324, 21.679], [3.534, 9.077, 23.629], [8.828, 0.325, 21.68], [0.726, 2.081, 23.684], [1.196, 9.015, 18.367], [5.018, 8.959, 19.811], [1.206, 5.45, 18.299], [6.3, 0.332, 21.871], [3.575, 3.827, 21.673], [1.047, 3.83, 21.868], [4.828, 7.33, 23.258], [10.176, 5.604, 19.711], [7.416, 9.081, 22.164], [2.162, 2.081, 22.156], [7.642, 9.005, 20.054], [5.974, 2.08, 23.684], [5.131, 7.373, 17.747], [0.012, 7.33, 17.829], [2.495, 2.015, 20.026], [4.827, 0.329, 23.257], [10.08, 3.829, 23.262], [1.206, 2.113, 18.454], [2.506, 9.202, 19.921], [1.049, 7.329, 21.87], [6.301, 7.331, 21.873], [3.839, 3.842, 19.557], [4.828, 3.829, 23.257], [5.974, 5.579, 23.685], [0.589, 6.5, 14.226], [6.553, 8.884, 18.324], [4.501, 9.659, 16.106], [7.414, 2.081, 22.163], [3.533, 2.078, 23.627], [3.534, 5.581, 23.628], [0.727, 5.579, 23.683], [10.08, 7.329, 23.262], [9.648, 8.911, 15.607], [9.076, 7.326, 19.522], [3.577, 7.325, 21.672], [5.027, 2.232, 19.632], [10.231, 9.029, 19.778], [8.825, 3.828, 21.68], [7.415, 5.58, 22.165], [5.974, 9.082, 23.684], [4.136, 0.337, 19.647], [1.719, 8.672, 16.289], [3.096, 0.585, 17.846], [5.223, 3.658, 15.459], [8.344, 1.432, 17.634], [1.018, 2.458, 13.454], [0.339, 0.319, 18.005], [0.048, 3.738, 18.073], [2.678, 4.833, 13.073], [0.264, 7.61, 15.816], [8.829, 0.114, 16.186], [2.277, 5.643, 14.709], [5.32, 3.98, 17.534], [8.399, 9.575, 17.817], [7.301, 0.082, 15.345], [3.614, 7.936, 16.485], [9.301, 3.588, 14.277], [9.596, 5.299, 13.73], [5.85, 0.268, 18.39], [5.81, 2.77, 13.898], [7.704, 7.124, 18.011], [5.87, 9.714, 14.651], [2.649, 2.448, 14.1], [7.738, 3.974, 18.077]]}, "structure_after_r2SCAN": {"cell_angstrom": [10.5, 10.5, 29.0], "elements": "O O O Si O O Si O O Si Si Si O O Si Si O Si O Si O Si Si Si O O Si O Si O O O Si Si O O Si O O Si O O Si O O O O O O O O O O Si O Si Si O O Si O O O O O O O O Si O O O O Hf Hf O O O O O O O O Hf Hf O O Hf O O O Hf O O O O Hf Hf O O O O Hf O Hf O O O Hf O Hf Hf O O O O O Hf Hf Hf O O O Hf Hf O O Hf O Hf O O O Hf O Hf O O O O Hf O Hf O O Ti O O O O O Ti Ti Ti O O O Ga O Ga O O O Ga Ga O", "tags": "0110111100111100010000100000110111010111101111010000110011100111100010102121122122212112121111111122221112222122121112211221221112222211211222111111111111111111111111", "positions_angstrom": [[9.99, 1.163, 5.512], [6.325, 1.556, 11.064], [6.629, 6.52, 12.858], [6.334, 0.602, 7.302], [0.101, 8.579, 9.396], [9.876, 5.176, 11.858], [9.932, 4.38, 10.505], [0.245, 9.859, 11.505], [8.33, 4.993, 8.004], [7.31, 4.896, 9.268], [0.18, 1.725, 9.393], [4.331, 8.573, 10.039], [7.881, 9.943, 11.188], [0.339, 3.018, 10.37], [10.016, 8.405, 7.892], [2.273, 7.023, 7.122], [2.165, 5.665, 6.224], [7.099, 6.526, 14.429], [5.89, 4.426, 8.588], [10.462, 2.546, 6.301], [2.137, 4.033, 8.293], [7.879, 7.685, 6.078], [5.575, 1.729, 12.514], [8.198, 4.75, 6.388], [9.816, 9.944, 7.392], [5.176, 10.099, 6.75], [4.969, 8.501, 6.972], [7.59, 0.715, 6.283], [10.242, 2.024, 13.73], [6.863, 6.124, 10.229], [8.616, 7.689, 7.516], [5.341, 0.283, 13.187], [3.664, 4.114, 11.755], [9.332, 0.219, 11.407], [2.608, 6.528, 8.647], [8.359, 4.003, 10.156], [9.007, 10.452, 6.066], [4.026, 2.488, 12.161], [2.888, 4.682, 10.502], [6.648, 0.098, 10.308], [5.342, 1.636, 16.006], [3.49, 7.952, 6.527], [5.834, 6.259, 11.482], [6.638, 7.991, 14.968], [9.356, 1.006, 9.978], [10.288, 1.169, 15.111], [8.546, 9.016, 5.315], [1.626, 5.323, 15.923], [6.987, 0.029, 8.667], [0.841, 7.789, 7.171], [8.214, 6.169, 5.545], [1.482, 3.083, 5.94], [4.7, 7.357, 11.073], [4.061, 0.596, 15.994], [6.249, 7.796, 6.234], [5.566, 3.624, 7.189], [1.931, 5.214, 9.333], [6.418, 5.293, 15.371], [1.348, 0.575, 9.479], [2.477, 4.132, 6.708], [10.492, 2.224, 7.884], [9.251, 1.225, 12.667], [5.232, 9.833, 10.509], [2.712, 8.958, 10.19], [5.091, 4.833, 11.772], [5.664, 2.043, 7.502], [4.088, 3.887, 6.561], [4.992, 8.235, 8.56], [1.165, 9.581, 10.152], [6.736, 4.058, 6.141], [0.346, 5.417, 9.573], [9.41, 3.754, 5.958], [3.86, 0.077, 21.244], [9.328, 0.086, 19.02], [2.448, 5.334, 21.729], [2.933, 1.14, 15.022], [2.807, 7.052, 17.69], [9.069, 1.835, 23.209], [9.071, 8.831, 23.21], [5.276, 5.367, 19.215], [1.333, 0.084, 21.444], [6.584, 3.585, 21.444], [1.011, 8.835, 23.256], [6.731, 5.318, 17.778], [10.365, 0.083, 22.836], [2.763, 3.533, 17.697], [2.736, 5.328, 19.59], [2.449, 8.834, 21.729], [8.708, 6.302, 14.543], [9.07, 5.335, 23.211], [10.509, 1.792, 19.443], [9.331, 3.55, 19.119], [7.926, 1.824, 19.595], [3.786, 3.776, 14.89], [7.928, 5.332, 19.583], [3.77, 6.737, 14.622], [4.15, 7.08, 19.183], [6.774, 1.951, 17.789], [9.112, 7.078, 21.252], [3.819, 8.831, 23.202], [9.113, 0.079, 21.253], [1.01, 1.835, 23.257], [1.426, 8.774, 17.984], [5.306, 8.732, 19.417], [1.462, 5.213, 17.912], [6.585, 0.086, 21.444], [3.859, 3.581, 21.246], [1.331, 3.584, 21.441], [5.112, 7.084, 22.831], [10.448, 5.38, 19.293], [7.7, 8.835, 21.737], [2.447, 1.835, 21.729], [7.915, 8.781, 19.624], [6.258, 1.834, 23.257], [5.286, 7.266, 17.314], [0.199, 7.116, 17.382], [2.755, 1.781, 19.604], [5.112, 0.083, 22.829], [10.365, 3.583, 22.835], [1.455, 1.877, 18.04], [2.782, 8.953, 19.496], [1.334, 7.083, 21.443], [6.586, 7.085, 21.446], [4.124, 3.618, 19.121], [5.112, 3.583, 22.83], [6.259, 5.333, 23.258], [0.847, 6.461, 13.884], [6.806, 8.668, 17.888], [4.605, 9.563, 15.629], [7.699, 1.835, 21.736], [3.817, 1.832, 23.2], [3.819, 5.335, 23.201], [1.012, 5.333, 23.256], [10.364, 7.083, 22.835], [9.871, 8.871, 15.11], [9.304, 7.077, 19.098], [3.861, 7.079, 21.244], [5.294, 1.966, 19.275], [10.493, 8.759, 19.392], [9.11, 3.582, 21.253], [7.7, 5.334, 21.738], [6.259, 8.836, 23.257], [4.397, 0.093, 19.236], [1.92, 8.484, 15.898], [3.323, 0.392, 17.469], [5.478, 3.531, 15.236], [8.626, 1.23, 17.334], [1.196, 2.053, 13.038], [0.583, 0.067, 17.633], [0.289, 3.512, 17.66], [2.566, 4.383, 12.915], [0.38, 7.529, 15.419], [9.092, 0.004, 15.857], [2.484, 5.555, 14.4], [5.484, 3.697, 17.279], [8.663, 9.364, 17.401], [7.568, 0.113, 15.001], [3.815, 7.81, 16.086], [9.739, 3.499, 14.149], [9.843, 5.207, 13.611], [6.064, 0.031, 17.901], [6.108, 2.793, 13.639], [7.916, 6.915, 17.596], [6.135, 9.682, 14.419], [2.754, 2.436, 13.781], [7.953, 3.727, 17.628]]}, "run_times": ["melt and quench of 2 cells with the learned potential PET-MAD, 64 runs (166 atoms): 3,446 to 5,649 s each on 4 vCPUs (AMD EPYC).", "r²SCAN relaxation, 128 runs (166 atoms): 92 to 744 s each on 16 vCPUs (AMD EPYC, Intel Xeon).", "HSE06 single point, 4 runs (166 atoms): 446 to 1,304 s each on 16 vCPUs (AMD EPYC, Intel Xeon)."]}